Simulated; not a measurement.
{"material": "amorphous Zr₄₂Hf₂₆Si₁₉La₁₃ oxide", "family": "amorphous high-κ oxides", "design": {"base": "Zr", "second": "La", "second_percent": 13, "third": "Hf", "third_percent": 26, "fourth": "Si", "fourth_percent": 19, "nitrogen": 0}, "nominal_atomic_percent": {"Hf": 8.86, "La": 4.43, "O": 65.93, "Si": 6.47, "Zr": 14.31}, "method": "One cell of this glass, which learned potentials quenched from the melt and DFT then relaxed. One cell's values scatter about the glass's. Springs kept the hot anions from pairing. So fast a quench leaves more disorder than a real glass has, and the composition may really crystallise or unmix. VASP then calculated the cells in r²SCAN+rVV10 at one k-point, without spin. A cell counts as relaxed if no force is over 0.15 eV/Å. A learned potential proposes how the ions follow a strain or a field, and directions in which it slides are pinned. That can leave one cell's modulus a fifth too high. The moduli are Voigt's averages, an upper bound. Neighbours are counted within 1.32 times the cation's usual distance to its three nearest anions, and their means are over the cations. The mean bond length averages each kind of bond's median. The formation energy is from the elements' crystals and molecules, whose runs had their own cutoff and k-meshes, with no correction. The electrons' responses are plain r²SCAN's. The spectrum is of independent electrons on a finer mesh, with the empty bands raised by HSE06's shift. Tauc's line is fitted where α is 30,000 to 200,000 per cm, and no gap is given where it ends well below the cells' lowest transitions. The index is at 633 nm, from ε∞ in a finite field, with that spectrum's dispersion.", "check_against_measurements": {"summary": "Against measurements on dense films and bulk glasses of oxides and oxynitrides, this method's mean error, and its root-mean-square error in a change, were: density 1% low and 5% (45 cases); Young's modulus 18% low and 21% (29 cases); index 1% high and 3% (34 cases); dielectric constant κ 3% low and 37% (76 cases); Tauc gap 13% low and 23% (31 cases, and 1 with no value). Over amorphous materials of all sorts, they were 1% high and 2% for 50 bond lengths, and 1% high and 13% for 53 coordination numbers. No formation energy or thermal conductivity was compared.", "properties": {"density": {"bar": "met", "least_change_taken_as_resolved": "12%"}, "Young's modulus": {"bar": "missed, with an error in a change of 21% (23% among films), against a bar of 11% and 64% for predicting no change", "least_change_taken_as_resolved": "26%"}, "refractive index": {"bar": "missed, with an error in a change of 4.1% among films, against a bar of 3.5% and 19% for predicting no change", "least_change_taken_as_resolved": "7%"}, "dielectric constant κ": {"bar": "missed, with an error in a change of 37% (45% among films), against a bar of 15% and 90% for predicting no change", "least_change_taken_as_resolved": "57%"}, "Tauc gap": {"bar": "missed, with an error in a change of 23%, against a bar of 9% and 39% for predicting no change", "least_change_taken_as_resolved": "26%"}, "mean bond length": {"bar": "missed, with an error in a change of 2.7% among films, against a bar of 2% and 22% for predicting no change", "least_change_taken_as_resolved": "4%"}, "mean coordination number": {"bar": "missed, with an error in a change of 13% (15% among films), against a bar of 10% and 69% for predicting no change", "least_change_taken_as_resolved": "17%"}}}, "known_limit": "In the comparison with measurements, five of nine films with much La or Zr had a calculated κ of 1.6 to 1.8 times the measured one, though two of LaLuO₃ had a third too little. So a rise in κ that comes from adding either may not be real.", "atoms_in_the_cell": {"Hf": 9, "La": 4, "O": 68, "Si": 7, "Zr": 15}, "density_g_per_cm3": 5.937, "youngs_modulus_gpa": 103.133, "mean_coordination": 6.0, "mean_bond_length_angstrom": 2.117, "formation_energy_ev_per_atom": -3.542, "static_dielectric_constant": 16.915, "refractive_index": 2.008, "tauc_gap_ev": 5.416, "bulk_modulus_gpa": 102.395, "shear_modulus_gpa": 38.71, "electronic_dielectric_constant": 3.917, "hse06_gap_between_levels_at_gamma_ev": 5.268, "failures": [], "structure_from_the_learned_potential": {"cubic_cell_side_angstrom": 11.085, "positions_angstrom": {"Hf": [[5.192, 1.969, 6.92], [2.393, 2.545, 4.973], [7.94, 0.349, 0.63], [5.36, 6.485, 3.565], [6.822, 10.388, 7.159], [4.175, 7.089, 0.031], [8.575, 6.617, 2.548], [0.014, 6.498, 0.486], [8.996, 8.66, 9.264]], "La": [[1.667, 8.994, 8.796], [8.328, 2.879, 4.098], [2.265, 2.218, 8.745], [2.704, 5.733, 6.399]], "O": [[2.237, 6.923, 10.539], [1.328, 8.415, 1.264], [10.708, 8.003, 10.263], [9.701, 3.37, 7.551], [4.006, 10.381, 0.896], [6.693, 7.192, 2.19], [1.138, 5.946, 2.161], [1.252, 3.448, 6.904], [4.864, 0.01, 5.346], [4.413, 3.872, 6.058], [8.887, 10.277, 7.809], [11.042, 10.546, 9.917], [0.864, 7.748, 4.618], [6.256, 0.374, 10.808], [10.442, 8.372, 7.593], [7.579, 4.723, 2.686], [5.713, 8.619, 6.74], [4.0, 7.498, 2.018], [0.512, 10.775, 7.132], [5.064, 0.031, 8.0], [10.53, 3.366, 5.038], [1.223, 0.939, 4.507], [3.689, 7.113, 4.709], [10.268, 3.081, 2.427], [3.196, 1.654, 6.579], [2.495, 9.219, 6.437], [5.534, 8.674, 3.867], [0.492, 5.15, 10.132], [7.237, 3.847, 9.931], [6.824, 9.361, 8.963], [2.875, 11.013, 9.903], [1.734, 2.849, 2.738], [6.75, 3.775, 7.068], [6.384, 5.586, 5.073], [8.688, 7.916, 4.229], [5.629, 0.293, 2.781], [8.803, 9.713, 10.949], [2.722, 9.521, 3.798], [1.47, 0.195, 1.231], [0.414, 2.103, 10.001], [1.909, 4.51, 4.637], [10.758, 5.579, 6.465], [8.931, 1.382, 9.882], [3.942, 2.03, 3.727], [4.755, 2.662, 8.757], [10.123, 0.658, 0.859], [5.62, 8.614, 0.156], [7.162, 1.313, 7.462], [7.68, 10.049, 2.14], [7.615, 10.444, 5.339], [10.223, 9.58, 5.443], [5.671, 3.474, 0.876], [3.318, 1.96, 0.417], [1.63, 6.688, 8.15], [5.539, 6.07, 10.04], [7.919, 2.113, 1.634], [4.383, 4.852, 3.111], [10.894, 10.142, 2.95], [4.14, 8.317, 9.271], [9.34, 5.469, 0.883], [3.681, 4.961, 0.469], [6.226, 2.043, 4.906], [9.438, 0.925, 3.731], [5.146, 5.961, 7.334], [9.878, 7.871, 1.665], [7.96, 7.078, 8.716], [2.957, 4.624, 9.044], [9.938, 5.762, 3.901]], "Si": [[10.486, 0.951, 10.313], [5.744, 4.821, 6.335], [10.257, 9.915, 7.043], [1.83, 5.732, 9.455], [5.215, 1.043, 4.105], [2.873, 0.39, 0.45], [10.827, 3.949, 6.532]], "Zr": [[10.798, 9.594, 0.893], [8.798, 10.065, 3.867], [4.98, 10.238, 9.913], [3.769, 3.471, 1.892], [6.016, 7.434, 8.491], [0.359, 4.431, 3.31], [0.168, 1.264, 2.634], [5.637, 9.439, 2.029], [7.763, 3.892, 0.904], [5.006, 4.106, 10.132], [2.168, 7.712, 2.917], [10.221, 7.204, 5.38], [1.204, 10.047, 5.033], [8.079, 2.765, 8.455], [4.262, 9.09, 5.391]]}}, "structure_relaxed_by_dft": {"cubic_cell_side_angstrom": 11.043, "positions_angstrom": {"Hf": [[5.156, 1.911, 6.866], [2.391, 2.561, 4.971], [7.9, 0.367, 0.64], [5.356, 6.465, 3.547], [6.805, 10.322, 7.152], [4.129, 7.041, 0.026], [8.554, 6.612, 2.532], [0.03, 6.487, 0.467], [8.954, 8.625, 9.244]], "La": [[1.657, 8.95, 8.77], [8.29, 2.941, 4.101], [2.247, 2.174, 8.707], [2.706, 5.729, 6.379]], "O": [[2.176, 6.857, 10.511], [1.372, 8.425, 1.24], [10.681, 8.0, 10.218], [9.664, 3.277, 7.468], [3.999, 10.35, 0.889], [6.675, 7.212, 2.174], [1.138, 5.96, 2.149], [1.273, 3.435, 6.864], [4.887, 0.027, 5.331], [4.376, 3.821, 6.008], [8.853, 10.262, 7.813], [11.013, 10.531, 9.889], [0.844, 7.726, 4.592], [6.242, 0.391, 10.72], [10.398, 8.36, 7.579], [7.519, 4.748, 2.665], [5.704, 8.553, 6.718], [4.003, 7.46, 2.013], [0.526, 10.765, 7.115], [5.027, 11.025, 7.962], [10.548, 3.333, 4.987], [1.22, 0.951, 4.5], [3.678, 7.093, 4.683], [10.235, 3.101, 2.378], [3.161, 1.596, 6.551], [2.478, 9.149, 6.429], [5.516, 8.639, 3.87], [0.429, 5.11, 10.07], [7.181, 3.816, 9.886], [6.804, 9.291, 8.947], [2.855, 10.973, 9.863], [1.734, 2.852, 2.733], [6.742, 3.732, 7.006], [6.369, 5.546, 5.049], [8.661, 7.9, 4.197], [5.638, 0.281, 2.74], [8.774, 9.691, 10.91], [2.729, 9.51, 3.797], [1.469, 0.237, 1.24], [0.413, 2.138, 10.003], [1.913, 4.53, 4.603], [10.704, 5.54, 6.447], [8.889, 1.391, 9.862], [3.925, 2.0, 3.709], [4.732, 2.629, 8.692], [10.075, 0.665, 0.878], [5.597, 8.556, 0.14], [7.119, 1.281, 7.43], [7.669, 10.005, 2.128], [7.59, 10.372, 5.335], [10.181, 9.559, 5.441], [5.646, 3.471, 0.894], [3.32, 1.98, 0.368], [1.594, 6.645, 8.112], [5.499, 6.021, 10.009], [7.877, 2.122, 1.654], [4.36, 4.838, 3.111], [10.877, 10.108, 2.974], [4.099, 8.256, 9.237], [9.306, 5.464, 0.874], [3.645, 4.942, 0.474], [6.226, 2.051, 4.852], [9.395, 0.955, 3.735], [5.114, 5.897, 7.305], [9.876, 7.847, 1.657], [7.94, 7.018, 8.691], [2.931, 4.584, 9.019], [9.866, 5.728, 3.901]], "Si": [[10.445, 0.975, 10.293], [5.713, 4.765, 6.296], [10.219, 9.91, 7.036], [1.781, 5.674, 9.409], [5.222, 1.038, 4.059], [2.868, 0.406, 0.447], [10.797, 3.913, 6.493]], "Zr": [[10.776, 9.572, 0.897], [8.774, 10.05, 3.856], [4.956, 10.185, 9.88], [3.727, 3.465, 1.897], [5.993, 7.373, 8.467], [0.358, 4.442, 3.287], [0.168, 1.284, 2.641], [5.636, 9.367, 2.021], [7.739, 3.892, 0.887], [4.971, 4.05, 10.1], [2.169, 7.703, 2.916], [10.164, 7.181, 5.384], [1.195, 10.03, 5.016], [8.034, 2.737, 8.413], [4.249, 9.068, 5.393]]}}, "run_times": ["melt and quench on the learned potential PET-MAD-S 1.6 (with VASP's single points, to correct its pressure), 6 runs (100 to 103 atoms): 7,003 to 9,142 s each on 4 vCPUs (AMD EPYC).", "r²SCAN+rVV10 relaxation in VASP, 6 runs (100 to 103 atoms): 448 to 2,792 s each on 16 vCPUs (AMD EPYC, Intel Xeon).", "r²SCAN response to a field in VASP, 4 runs (100 to 103 atoms): 1,283 to 2,104 s each on 16 vCPUs (AMD EPYC, Intel Xeon).", "r²SCAN+rVV10 force constants in VASP, 4 runs (100 to 103 atoms): 754 to 2,644 s each on 16 vCPUs (AMD EPYC).", "r²SCAN+rVV10 elastic constants in VASP, with no result: 1,578 s on 16 vCPUs (Intel Xeon).", "HSE06 levels in VASP, 4 runs (100 to 103 atoms): 241 to 518 s each on 16 vCPUs (AMD EPYC, Intel Xeon).", "r²SCAN optical spectrum in VASP, 4 runs (100 to 103 atoms): 737 to 1,123 s each on 16 vCPUs (AMD EPYC, Intel Xeon).", "r²SCAN+rVV10 elastic constants in VASP, 5 runs (100 to 103 atoms): 830 to 1,688 s each on 16 vCPUs (AMD EPYC, Intel Xeon)."]}